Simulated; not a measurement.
{"formula": "NaLi3SiO4", "space_group": "I4_1/a", "property": "spin–orbit splittings at the band edges", "method": {"name": "r²SCAN with spin–orbit coupling", "program": "dft", "known_error": "In our tests on 11 semiconductors with no atom heavier than tellurium, r²SCAN's split-off energies were typically 5% under the measured ones (in Carrier and Wei, arXiv:cond-mat/0403409), while its gaps are usually too narrow, and its spin splittings have had only one test against measurement (Sakano et al., arXiv:1205.3005)."}, "notes": ["The bands, and so the gap, were made self-consistent with spin–orbit coupling, with no atom moved.", "The crystal has an inversion, which with time reversal keeps every level twofold, so no band's spins are split.", "Coordinates of k are in the reciprocal axes of the conventional cell.", "The remaining notes are on the crystal's structure and ground state.", "The gap in r²SCAN is typically 20 to 30% too narrow, by our tests."], "values": {"r²SCAN_gap_without_the_coupling_eV": 5.44, "r²SCAN_gap_with_the_coupling_eV": 5.44, "valence_top_at": "near k = (0, 0, 0.67)", "conduction_bottom_at": "Γ", "valence_spin_splitting_meV": 0, "valence_spin_splitting_coefficient_α_eV_Å": 0, "conduction_spin_splitting_meV": 0, "conduction_spin_splitting_coefficient_α_eV_Å": 0}, "structure": {"origin_choice": 2, "cell": {"a": 10.731, "c": 12.571}, "sites": [["Na", "16f", 0.2214, 0.0136, 0.4046], ["Li", "16f", 0.0003, 0.385, 0.3212], ["Li", "16f", 0.0201, 0.092, 0.056], ["Li", "16f", 0.03, 0.0895, 0.5632], ["Si", "16f", 0.0383, 0.0691, 0.8054], ["O", "16f", 0.0397, 0.3982, 0.9138], ["O", "16f", 0.0519, 0.4234, 0.7009], ["O", "16f", 0.0829, 0.4235, 0.1834], ["O", "16f", 0.0951, 0.4138, 0.453]], "relaxed_in": "r²SCAN", "starting_structure": "a measured one from the Crystallography Open Database"}, "ground_state": {"method": "r²SCAN", "program": "dft", "energy_above_hull_meV_per_atom": 0, "magnetic_order": "none"}, "notes_on_the_results": {"notes": ["Without the coupling, neither edge is a threefold level that lies clear of the other bands, so no split-off energy is given."]}, "run_times": {"this_property": ["r²SCAN+SOC single point with band energies (72 atoms, 16 k-points, with a search for the band edges over many further k-points): 35 s on 16 vCPUs (AMD EPYC)."]}}